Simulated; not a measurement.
{"formula": "CsCaMnCl6", "space_group": "C2", "property": "effective masses", "method": {"name": "r²SCAN+U+rVV10 without spin–orbit coupling or phonons, as the bare bands' conductivity masses, averaged over each edge's carriers at 300 K", "program": "The DFT code and BoltzTraP2 26.3.1"}, "notes": ["A carrier's mass is the harmonic mean over directions.", "The distance to the next band is the least at one k-point, among the states within 0.1 eV of the edge.", "A density-of-states mass is that of one band with both spins which would hold as many carriers.", "The moments are held in their order, which a real crystal may have lost at 300 K. Another order, even of nearly the same energy, can halve or double a heavy mass.", "Values are capped at 50 mₑ. A heavier mass is only rough, and the interpolation's noise can make it far too light.", "These masses can depend strongly on the U, and with the same U two codes differed by a quarter in one of our tests. Real carriers in such a crystal may hop as small polarons, which are left out.", "Coordinates of k are in the reciprocal axes of the conventional cell.", "The remaining notes are on the crystal's structure and ground state.", "In our tests on five chlorides and bromides, the gap in r²SCAN with a U was up to 1.5 eV too narrow.", "r²SCAN+U+rVV10 can choose the wrong magnetic order, or give one to a crystal that really has none."], "caution": "Some of these results are doubtful; see the notes after them.", "values": {"electron_mass_mₑ": 11, "electron_masses_by_direction_mₑ": {"along [101]": 5.8, "along b": 10, "at 7° from [10−1]": "over 50"}, "electron_density_of_states_mass_mₑ": 8.0, "effective_density_of_conduction_states_at_300_K_per_cm3": 5.7e+20, "conduction_bottom_at": "near k = (0, 0.63, 0.5)", "distance_to_the_next_conduction_band_of_its_spin_eV": 4.62, "distance_to_the_conduction_bottom_of_the_other_spin_eV": 2.59, "hole_mass_mₑ": 19, "hole_masses_by_direction_mₑ": {"at 6° from [10−1]": 12, "along b": 24, "at 12° from [101]": 32}, "hole_density_of_states_mass_mₑ": 8.7, "effective_density_of_valence_states_at_300_K_per_cm3": 6.4e+20, "valence_top_at": "Γ", "distance_to_the_next_valence_band_of_its_spin_eV": 0.54, "distance_to_the_valence_top_of_the_other_spin_eV": 0.61}, "structure": {"cell": {"a": 6.959, "b": 11.014, "c": 7.641, "beta": 93.46}, "sites": [["Cs", "2a", 0, 0, 0], ["Ca", "2b", 0, 0.6735, 0.5], ["Mn", "2b", 0, 0.3213, 0.5], ["Cl", "4c", 0.1437, 0.4709, 0.6747], ["Cl", "4c", 0.165, 0.176, 0.6712], ["Cl", "4c", 0.2207, 0.8103, 0.7154]], "relaxed_in": "r²SCAN+U+rVV10 (U = 1.7 eV on Mn)", "starting_structure": "a calculated one from the Alexandria database"}, "ground_state": {"method": "r²SCAN+U+rVV10", "program": "dft", "energy_above_hull_meV_per_atom": 71, "magnetic_order": "ferromagnetic", "kind_of_order_is_decided_in_this_method": false}, "notes_on_the_results": {"notes": ["Electrons, whose edge lies at a point near k = (0, 0.63, 0.5): 5.83 mₑ along [101], 10.0 along b and 91 at 7° from [10−1], with a harmonic mean of 10.6. Their density-of-states mass, that of one band with both spins which would hold as many carriers as all their valleys do, is 7.99 mₑ. At the edge's own wavevector, the next band of its spin lies 5.54 eV higher. Among the states within 0.1 eV of the edge, that vertical distance falls to about 4.62 eV. The other spin's edge lies about 2.59 eV higher.", "The gap of these bands, 0.86 eV, is well under HSE06's, 1.97, but HSE06 can overstate the gaps of such compounds, so either may be the nearer.", "The remaining notes are on the crystal's structure and ground state.", "The magnetic order is undecided, since the lowest states are too close to rank with confidence.", "The gap depends on the order: in r²SCAN+U+rVV10 and on the same k-points, another state, with opposed spins and no net moment, has a gap that is 0.06 eV wider."], "on_the_method": {"known_error": "We have no test on magnets or on bands as narrow as its electrons' and holes', whose masses depend strongly on the functional and the U, and whose real carriers often hop as small polarons."}}, "run_times": {"this_property": ["r²SCAN+U+rVV10 single point with band energies, 5 runs (9 atoms, 196 k-points, spin-polarised): from 20 s (bands at 1 k-point) to 68 s (bands at 292 k-points) on 16 vCPUs (Intel Xeon), summing to 3.9 min.", "BoltzTraP2, band interpolation and Boltzmann transport (9 atoms, 2 bands, 307 irreducible k-points): 2 s on 4 vCPUs (AMD EPYC).", "Together these used 63 vCPU-minutes."]}}